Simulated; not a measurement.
{"material": "amorphous SiO₂/largely crystalline HfO₂ with an oxide layer of 75% Sm and 25% Ti", "family": "dipole layers between amorphous silica and largely crystalline hafnia", "design": {"dopant": "Ti", "codopant": "Sm", "share": 75}, "added_cations_1e14_per_cm2": {"Sm": 5.44, "Ti": 1.81}, "method": "Learned potentials made this structure. NEP89 quenched the two films, and PET-MAD relaxed them, and then, with every mass set to 25 u, melted the middle of the stack at 5000 K, held it at 3200 K for 4.5 ps, cooled it to 1400 K in 9 ps and then to 100 K, and relaxed it. r²SCAN in our DFT code at 500 eV (PAW, Γ point, dipole correction) then relaxed it for up to 12 steps, towards 0.12 eV/Å. Atoms tagged 0 stayed where the potentials put them, and those tagged 2 moved as one body. The undoped stacks' and crystalline oxides' values were calculated beforehand in our DFT code, with the same PAW files. A threshold shift is the vacuum step of a blank, which is the same stack with a layer of HfO₂, less this stack's. The learned potential is poor for open 4f shells, so it melted Y in place of Sm, and only the DFT relaxation tells the two apart. There Sm is trivalent, with its 4f electrons held in the core, so their levels are left out of the gap.", "check_against_measurements": "This method missed its check: for six elements, differences between mean shifts were 0.32 V off, where 0.25 was allowed and predicting no change gives 0.44. That supports a large change's direction, and not its size. The other quantities are unchecked. No measured shift was compared for Sm. Measured with Ti alone, in other stacks: about +0.25 V for 1 nm of its oxide (Maeng et al., Applied Physics Letters 96, 082905, 2010).", "limits": "There is no silicon channel, gate metal or fixed charge, and the layer was put at the interface by hand. The potentials have no explicit long-range electrostatics. PET-MAD's energies favour large dipoles more than r²SCAN's do, so it probably exaggerates differences between layers. The slab's free faces can set its gap. The melt's height is fixed by an assumed volume for each oxide, which the added thickness mostly repeats.", "note": "This is one small glass. Its step scatters from glass to glass by 0.6 to 1.2 V, depending on the layer, so only the mean of many is a prediction. A state's shares are as our DFT code divides it among the atoms, and another division would give other shares.", "caution": "Some of these results are doubtful; see the notes after them.", "zero_of_the_shifts": "The blank only adds HfO₂ to HfO₂, which should shift nothing, yet its vacuum step lies 0.26 ± 0.05 V from that of the stack with no layer, for an unknown cause. So the zero of these shifts is unsure by about that much, and those from the blank were mostly more negative than the measured ones.", "threshold_shift_of_all_cells_V": {"mean": -0.375, "standard_error": 0.073, "cells": 128, "mean_from_the_stack_with_no_layer": -0.11}, "r2SCAN": {"vacuum_step_hafnia_less_silica_eV": -1.767, "slab_gap_eV": 2.626, "highest_filled_state_shares": {"O": 0.94, "Si": 0.01, "Hf": 0.0, "Sm": 0.04, "Ti": 0.0}, "lowest_empty_state_shares": {"O": 0.27, "Si": 0.0, "Hf": 0.09, "Sm": 0.01, "Ti": 0.64}, "threshold_shift_V": -0.058, "largest_force_left_eV_per_angstrom": 0.08, "dopants": {"Sm": {"effective_coordination_number": 4.46, "oxygen_bond_angstrom": 2.277, "share_of_its_oxygens_on_Si": 0.57, "share_of_its_oxygens_on_Hf": 0.43}, "Ti": {"effective_coordination_number": 4.27, "oxygen_bond_angstrom": 1.852, "share_of_its_oxygens_on_Si": 0.22, "share_of_its_oxygens_on_Hf": 0.67}}, "Si_O_Si_bridges": 41, "oxygens_on_one_Si": 14, "O_O_bonds": 0}, "structure_from_the_learned_potentials": {"cell_angstrom": [10.5, 10.5, 29.0], "elements": "O Si O O O O O O Si Si O O O Si O O O Si O O Si O O O Si Si O Si Si Si Si O O O O O O Si Si O Si O Si O O O O O Si Si O O O Si O O O Si O O Si O Si O O Si Si O O O O O Hf O O O Hf O O O O O O O O O Hf O Hf O O O O O O O Hf O O O O O Hf O Hf O O O Hf O Hf Hf Hf O O O Hf O Hf Hf O O O Hf Hf O Hf O Hf O O Hf O O O Hf O Hf Hf Hf O Hf O O O O O Sm O O O O Sm Ti O Sm Ti O O Sm O Sm O O Sm", "tags": "110000110001111101010001101100011000100010010101110001001001010101101000212111222211222212122122111221111212222212121111211221222122111112122111111111111111111111111", "positions_angstrom": [[9.404, 4.935, 12.313], [0.732, 1.279, 9.156], [7.84, 9.416, 5.534], [8.157, 5.403, 7.324], [1.144, 0.239, 5.781], [3.814, 4.537, 5.522], [6.77, 8.782, 10.065], [6.64, 0.795, 9.617], [5.002, 1.686, 6.057], [2.759, 5.348, 6.484], [5.724, 2.92, 5.311], [3.146, 2.884, 11.952], [5.524, 1.684, 12.756], [8.285, 4.668, 13.52], [8.094, 6.931, 11.291], [5.732, 7.793, 12.247], [7.448, 3.324, 8.832], [9.391, 5.968, 11.032], [1.737, 1.59, 7.903], [4.294, 9.768, 9.47], [8.158, 5.497, 5.696], [0.932, 2.723, 5.583], [3.029, 6.828, 5.903], [9.208, 5.111, 9.681], [0.721, 8.233, 11.217], [9.995, 9.21, 8.587], [10.077, 8.698, 10.104], [3.098, 4.603, 14.621], [6.322, 9.556, 6.1], [4.019, 7.942, 6.518], [8.679, 4.283, 8.374], [5.25, 5.645, 9.872], [0.385, 6.609, 11.138], [1.177, 5.092, 6.383], [6.14, 9.698, 7.718], [0.122, 8.522, 5.538], [3.865, 0.302, 11.659], [4.744, 5.787, 8.38], [5.435, 4.437, 5.765], [9.903, 0.354, 8.636], [7.142, 8.252, 11.538], [5.652, 0.36, 5.44], [0.051, 3.935, 6.161], [2.475, 9.289, 16.181], [9.838, 3.474, 7.556], [5.112, 2.604, 10.257], [8.956, 8.503, 7.574], [1.768, 0.354, 10.065], [3.027, 9.954, 10.474], [6.184, 2.246, 9.021], [4.578, 7.365, 7.955], [5.369, 8.294, 5.687], [9.338, 4.465, 5.207], [6.603, 2.38, 13.784], [8.583, 6.984, 5.296], [2.973, 9.179, 6.428], [0.359, 2.532, 10.051], [1.333, 9.26, 6.385], [5.412, 1.902, 7.602], [3.296, 3.11, 15.208], [9.041, 8.372, 5.952], [7.088, 5.746, 13.668], [1.845, 1.586, 6.283], [0.018, 1.759, 12.948], [5.596, 4.886, 7.327], [4.345, 1.93, 11.588], [5.915, 9.877, 9.261], [3.397, 1.702, 5.874], [2.322, 8.526, 10.875], [3.217, 5.222, 8.067], [0.969, 8.95, 7.942], [6.674, 5.241, 5.067], [6.397, 7.659, 23.507], [9.857, 10.402, 15.498], [10.353, 5.92, 23.88], [4.192, 5.861, 20.162], [10.405, 7.935, 19.73], [0.7, 9.643, 18.838], [2.295, 9.416, 23.928], [5.1, 9.408, 23.877], [2.614, 4.161, 22.104], [10.394, 4.172, 21.917], [6.848, 2.054, 17.027], [6.174, 2.051, 19.715], [2.296, 5.91, 23.922], [7.869, 0.662, 22.116], [6.395, 0.659, 23.504], [7.541, 9.412, 23.933], [0.253, 3.917, 19.784], [10.4, 0.663, 21.92], [4.89, 0.457, 15.369], [10.345, 2.423, 23.871], [2.619, 0.661, 22.112], [3.908, 9.404, 20.296], [5.15, 7.653, 21.919], [7.872, 7.666, 22.123], [4.273, 9.452, 16.676], [1.01, 2.155, 19.525], [4.394, 3.837, 17.788], [5.143, 4.158, 21.911], [2.289, 2.415, 23.922], [4.098, 0.84, 17.785], [4.694, 0.698, 19.678], [8.986, 0.997, 18.108], [4.712, 2.324, 16.364], [10.402, 7.677, 21.928], [9.138, 4.447, 14.86], [7.866, 4.167, 22.111], [3.734, 5.91, 22.394], [7.536, 2.412, 23.922], [8.984, 5.916, 22.407], [1.146, 4.164, 23.5], [2.537, 5.837, 17.811], [5.149, 0.655, 21.916], [1.182, 7.204, 18.305], [5.098, 5.904, 23.872], [8.185, 0.671, 16.241], [1.916, 4.794, 19.375], [10.255, 0.652, 19.717], [4.865, 3.968, 19.701], [5.094, 2.411, 23.869], [7.066, 6.636, 16.964], [7.512, 3.363, 12.869], [1.152, 7.666, 23.51], [1.146, 0.665, 23.505], [7.395, 9.431, 16.357], [3.735, 9.412, 22.399], [7.541, 5.909, 23.932], [8.979, 2.416, 22.397], [9.257, 4.119, 18.3], [10.351, 9.424, 23.891], [3.73, 2.412, 22.393], [3.742, 2.364, 20.288], [9.167, 9.433, 20.357], [6.846, 7.238, 19.446], [8.154, 5.811, 18.62], [5.759, 9.342, 18.448], [6.392, 4.16, 23.499], [7.781, 2.639, 18.727], [8.988, 9.416, 22.411], [2.62, 7.664, 22.116], [4.921, 7.722, 19.691], [1.065, 4.886, 16.759], [6.791, 4.471, 19.146], [5.145, 8.316, 15.172], [4.039, 7.413, 17.881], [0.044, 7.056, 15.367], [0.965, 3.245, 12.005], [9.458, 6.012, 20.177], [7.649, 9.417, 12.54], [3.414, 5.666, 15.859], [5.943, 3.238, 14.951], [5.546, 6.218, 15.339], [7.245, 8.3, 17.772], [0.353, 8.901, 12.597], [5.641, 9.821, 13.632], [0.269, 5.338, 15.254], [1.597, 4.759, 13.965], [9.053, 2.405, 20.322], [9.609, 10.472, 13.291], [7.497, 1.088, 14.292], [0.523, 8.792, 16.625], [9.046, 7.815, 18.158], [4.256, 5.181, 13.596], [5.539, 5.622, 11.943]]}, "structure_after_r2SCAN": {"cell_angstrom": [10.5, 10.5, 29.0], "elements": "O Si O O O O O O Si Si O O O Si O O O Si O O Si O O O Si Si O Si Si Si Si O O O O O O Si Si O Si O Si O O O O O Si Si O O O Si O O O Si O O Si O Si O O Si Si O O O O O Hf O O O Hf O O O O O O O O O Hf O Hf O O O O O O O Hf O O O O O Hf O Hf O O O Hf O Hf Hf Hf O O O Hf O Hf Hf O O O Hf Hf O Hf O Hf O O Hf O O O Hf O Hf Hf Hf O Hf O O O O O Sm O O O O Sm Ti O Sm Ti O O Sm O Sm O O Sm", "tags": "110000110001111101010001101100011000100010010101110001001001010101101000212111222211222212122122111221111212222212121111211221222122111112122111111111111111111111111", "positions_angstrom": [[9.325, 4.905, 12.326], [0.71, 1.284, 9.133], [7.84, 9.416, 5.534], [8.157, 5.403, 7.324], [1.144, 0.239, 5.781], [3.814, 4.537, 5.522], [6.651, 8.723, 10.068], [6.641, 0.77, 9.614], [5.002, 1.686, 6.057], [2.759, 5.348, 6.484], [5.724, 2.92, 5.311], [3.158, 2.899, 11.891], [5.438, 1.669, 12.788], [8.234, 4.61, 13.547], [8.074, 6.905, 11.263], [5.643, 7.576, 12.207], [7.448, 3.324, 8.832], [9.357, 5.942, 11.043], [1.737, 1.59, 7.903], [4.25, 9.816, 9.415], [8.158, 5.497, 5.696], [0.932, 2.723, 5.583], [3.029, 6.828, 5.903], [9.208, 5.086, 9.69], [0.717, 8.189, 11.202], [9.995, 9.21, 8.587], [10.078, 8.686, 10.102], [3.006, 4.395, 14.65], [6.322, 9.556, 6.1], [4.019, 7.942, 6.518], [8.679, 4.283, 8.374], [5.267, 5.622, 9.85], [0.358, 6.568, 11.147], [1.177, 5.092, 6.383], [6.14, 9.698, 7.718], [0.122, 8.522, 5.538], [3.835, 0.276, 11.633], [4.744, 5.787, 8.38], [5.435, 4.437, 5.765], [9.903, 0.354, 8.636], [7.015, 8.128, 11.521], [5.652, 0.36, 5.44], [0.051, 3.935, 6.161], [2.437, 9.131, 16.23], [9.838, 3.474, 7.556], [5.152, 2.596, 10.277], [8.956, 8.503, 7.574], [1.736, 0.375, 10.072], [2.988, 9.949, 10.426], [6.2, 2.229, 9.014], [4.578, 7.365, 7.955], [5.369, 8.294, 5.687], [9.338, 4.465, 5.207], [6.518, 2.327, 13.84], [8.583, 6.984, 5.296], [2.973, 9.179, 6.428], [0.288, 2.541, 9.98], [1.333, 9.26, 6.385], [5.412, 1.902, 7.602], [3.214, 2.885, 15.186], [9.041, 8.372, 5.952], [7.08, 5.714, 13.731], [1.845, 1.586, 6.283], [-0.086, 1.778, 12.959], [5.596, 4.886, 7.327], [4.332, 1.906, 11.57], [5.883, 9.865, 9.253], [3.397, 1.702, 5.874], [2.302, 8.512, 10.808], [3.217, 5.222, 8.067], [0.969, 8.95, 7.942], [6.674, 5.241, 5.067], [6.205, 7.317, 23.526], [9.696, 10.241, 15.496], [10.162, 5.578, 23.899], [4.016, 5.557, 20.142], [10.312, 7.613, 19.771], [0.565, 9.358, 18.918], [2.104, 9.074, 23.946], [4.908, 9.066, 23.895], [2.422, 3.819, 22.122], [10.203, 3.83, 21.936], [6.686, 1.834, 17.048], [6.016, 1.772, 19.761], [2.104, 5.569, 23.94], [7.678, 0.32, 22.135], [6.204, 0.318, 23.522], [7.35, 9.071, 23.952], [0.071, 3.616, 19.799], [10.209, 0.321, 21.939], [4.792, 0.31, 15.409], [10.154, 2.082, 23.89], [2.428, 0.319, 22.131], [3.734, 9.077, 20.312], [4.959, 7.311, 21.937], [7.681, 7.324, 22.141], [4.234, 9.266, 16.708], [0.81, 1.845, 19.555], [4.148, 3.628, 17.845], [4.951, 3.816, 21.93], [2.098, 2.074, 23.941], [4.02, 0.625, 17.823], [4.567, 0.371, 19.715], [8.794, 0.69, 18.13], [4.595, 2.123, 16.4], [10.211, 7.335, 21.946], [9.06, 4.241, 14.865], [7.675, 3.825, 22.129], [3.542, 5.568, 22.413], [7.345, 2.071, 23.941], [8.793, 5.574, 22.425], [0.954, 3.823, 23.519], [2.471, 5.513, 17.899], [4.957, 0.313, 21.934], [1.166, 6.938, 18.407], [4.907, 5.562, 23.891], [8.018, 0.435, 16.245], [1.726, 4.494, 19.451], [10.063, 0.343, 19.749], [4.709, 3.641, 19.742], [4.903, 2.069, 23.888], [7.008, 6.453, 17.027], [7.368, 3.352, 12.891], [0.96, 7.324, 23.529], [0.955, 0.323, 23.524], [7.237, 9.194, 16.447], [3.544, 9.07, 22.418], [7.35, 5.567, 23.95], [8.788, 2.074, 22.416], [9.078, 3.817, 18.305], [10.16, 9.082, 23.91], [3.538, 2.07, 22.411], [3.581, 2.033, 20.309], [8.998, 9.093, 20.373], [6.725, 6.965, 19.492], [8.0, 5.522, 18.638], [5.665, 9.121, 18.567], [6.2, 3.818, 23.518], [7.615, 2.357, 18.756], [8.797, 9.074, 22.43], [2.429, 7.322, 22.134], [4.786, 7.424, 19.704], [0.948, 4.622, 16.86], [6.612, 4.189, 19.132], [5.002, 8.18, 15.148], [4.011, 7.129, 17.865], [-0.046, 6.799, 15.406], [0.911, 3.278, 11.964], [9.3, 5.684, 20.198], [7.485, 9.319, 12.516], [3.261, 5.427, 15.912], [5.855, 3.152, 15.035], [5.436, 6.054, 15.411], [7.199, 8.089, 17.902], [0.397, 8.839, 12.599], [5.397, 9.696, 13.524], [0.193, 5.086, 15.336], [1.503, 4.584, 14.025], [8.858, 2.086, 20.35], [9.512, 10.411, 13.236], [7.397, 1.03, 14.321], [0.426, 8.598, 16.65], [8.986, 7.51, 18.203], [4.143, 5.0, 13.636], [5.514, 5.288, 11.949]]}, "notes_on_the_results": {"known_limit": "Where our DFT code holds a lanthanide's 4f shell in the core, it uses pslibrary's PAW files with an added f projector. That projector was set by agreement with VASP, so a repeat in VASP isn't wholly independent. "}, "run_times": ["melt and quench of 2 cells with the learned potential PET-MAD, 64 runs (165 atoms): 2,816 to 5,030 s each on 4 vCPUs (AMD EPYC, Intel Xeon).", "r²SCAN relaxation in our DFT code, 128 runs (165 atoms): 167 to 1,316 s each on 16 vCPUs (AMD EPYC, Intel Xeon).", "HSE06 single point in our DFT code, 4 runs (165 atoms): 504 to 948 s each on 16 vCPUs (AMD EPYC, Intel Xeon)."]}